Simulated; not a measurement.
{"material": "a (110) superlattice of rock-salt MgO and BeO, with 5 and 1 planes of cations in turn, stress-free", "wanted": "its permittivity, soft modes and gap, as a capacitor's dielectric", "series": ["a (hkl) superlattice of rock-salt MgO and BeO, with 5 and 1 planes of cations in turn, stress-free: the layers' plane changes", "a (110) superlattice of rock-salt MgO and BeO, stress-free: the number of planes of each changes"], "method": "Plane-wave PAW DFT in VASP 6.6.1 (a patched build, r10), at 0 K and without spin, in a neutral periodic cell, Mg₁₀Be₂O₁₂. It has a cutoff of 600 eV, mostly the GW potentials, a correction for Pulay stress, and 9 k-points, moved a quarter of a step off Γ. The learned potential PET-MAD searched for distortions from 34 shaken starts, and PBEsol relaxed its lowest 2 minima and went on from the lowest. Each functional relaxed the atoms and the lattice itself, and went on downhill wherever a vibration at Γ was unstable, alone or with a strain, whose stiffness was taken from the learned potential. So only distortions with this cell's period were tried. PBEsol then relaxed the cell again from the lowest minimum of at least eight more searches, each four times as long as the first and from another seed. None ended in another form of this phase that was clearly lower. Lower forms may remain. Force constants are by central differences: along all 69 directions in PBEsol, and along the soft and polar ones (5 in r²SCAN+rVV10 and 5 in the LDA) in the others, with PBEsol's between the rest. Optical permittivities and Born charges are by perturbation theory, which VASP doesn't have for meta-GGAs. So each permittivity that is labelled r²SCAN+rVV10 has that functional's structure and forces, but PBEsol's optical part and Born charges on that structure. For fields of 1 MV/cm, the atoms are relaxed at fixed strain under the field's forces on their zero-field Born charges, with the symmetry that the field leaves. Gaps are on a finer mesh through Γ. A hybrid's is for the r²SCAN+rVV10 structure, as PBEsol's gap there plus the hybrid's change from it on a coarse mesh. The dielectric-dependent hybrid is PBE0 with its share of exact exchange set to 1 over PBEsol's mean optical permittivity there.", "definitions": "Permittivities are relative and at fixed strain, for one domain with classical ions at 0 K, and have no part from moving walls, hopping defects or carriers. a, b and c are the conventional axes of the ideal rock-salt structure, as this cell deforms them. Where it shears them, values along a, b and c are along the three perpendicular directions that lie nearest to them. A mean is a third of the trace. A numerical range is for every force constant being 0.1 eV/Å² stiffer or softer, and a permittivity is given as over a value where a direction that carries a dipole is too flat to resolve. The permittivity between two fields is the change in electric displacement over the change in field, each applied to the relaxed cell. An axis's soft mode is the lowest transverse vibration that gives at least a tenth of the ions' permittivity along it, or else the one that gives most. Where several give about a tenth, a slight change in the forces can change which that is. A negative frequency is an imaginary one. A polar distortion is one that allows a polarisation which the ions on their ideal sites wouldn't, and may be only a dopant's off-centring. Shifts are from the nearest ideal sites, less the anions' mean shift. Their polarisation has no part from the electrons, and includes that of the atoms that move around a dopant or vacancy, which isn't ferroelectricity. Space groups hold within 0.012 Å, and coordinations are Hoppe's effective ones. A cell's framework is the bonds of the cations on Mg's sites, up to 1.3 times each one's mean length. The cell counts as its phase while it keeps most of the ideal framework's bonds, gains few others, and keeps roughly its shape, so it may be tilted, distorted, or rebuilt around a dopant.", "known_errors": ["Against measurements, where the first method is judged by marks that were set beforehand. In these checks alone, a cell with any polar distortion counts as having a 1/ε of 0, since none of the measured crystals is ferroelectric.", "1/ε of rock-salt oxides at room temperature, in r²SCAN+rVV10, PBEsol and the LDA: 4 values are off by a mean 20%, 32% and 29%, or with signs −18%, −32% and −27% (mark 20%). That passes.", "1/ε between undoped oxides or their axes, in r²SCAN+rVV10, PBEsol and the LDA: 20 changes are off by 23%, 24% and 26% of their mean size (mark 50%); the sign is right in 20, 20 and 20 of 20 (mark 80%). That passes. Scored again afterwards, with each polar cell's own permittivity: 20 changes are off by 24%, 26% and 26% of their mean size; the sign is right in 20, 19 and 20 of 20.", "The permittivity in a field has no check against measurements for such oxides.", "Undoped oxides' soft modes at room temperature, in r²SCAN+rVV10, PBEsol and the LDA: 11 values are off by a mean 17%, 27% and 15%, or with signs −14%, −27% and −9% (mark 15%). That misses.", "Undoped oxides' lattice constants at room temperature, in r²SCAN+rVV10, PBEsol and the LDA: 12 values are off by a mean 0.2%, 0.3% and 1.2%, or with signs −0.2%, −0.3% and −1.2% (mark 0.5%). That passes.", "Undoped oxides' optical permittivity, which for the first method is PBEsol's on its structure, in r²SCAN+rVV10, PBEsol and the LDA: 7 values are off by a mean 15%, 16% and 15%, or with signs 15%, 16% and 15% (mark 10%). That misses.", "Undoped oxides' gaps, mostly optical ones, in HSE06, the dielectric-dependent hybrid, r²SCAN+rVV10, PBEsol and the LDA: 18 values are off by a mean 8%, 6%, 29%, 42% and 40%, or with signs −2.6%, 3.0%, −29%, −42% and −40% (mark 10%); 11 changes are off by 38%, 20%, 38%, 48% and 43% of their mean size (mark 50%); the sign is right in 10, 11, 10, 9 and 10 of 11 (mark 80%). That passes.", "No superlattice has a check against measurements.", "Measured films of about Mg₁₃Be₃O₁₆ have a permittivity of 18 (Lee and others), nearly twice MgO's, which this method misses: r²SCAN+rVV10 gives about 9.6, against MgO's 9.5.", "A finer k-mesh moved a soft mode's force constant by up to 0.1 eV/Å² in rutile, anatase and SrTiO₃, which is about 3% of a permittivity of 100, and 30% of one of 1,000. Equivalent axes can differ by as much. Four cases were repeated whole on finer meshes, which moved their gaps by under 1%.", "In the first 63 repeats in Quantum ESPRESSO, with other potentials, PBEsol's 1/ε differed by a median 3%. Soft crystals differed more: KTaO₃'s permittivity was about 330 here and 2,500 there, and BaO's 109 and 75.", "The learned potential slightly favours polar forms. Of the first 135 cells that were searched again from another seed, two ended lower, by 1 and 4 meV per formula unit. "], "static_permittivity_normal_to_the_layers": {"r²SCAN+rVV10": 8.68, "PBEsol": 9.18, "LDA": 8.66}, "static_permittivity_along_a_b_c": {"r²SCAN+rVV10": [8.99, 8.99, 9.82], "PBEsol": [9.54, 9.54, 10.5], "LDA": [9.04, 9.04, 9.76]}, "mean_static_permittivity": {"r²SCAN+rVV10": 9.26, "PBEsol": 9.84, "LDA": 9.28}, "principal_static_permittivities": {"r²SCAN+rVV10": [8.68, 9.06, 10.1], "PBEsol": [9.18, 9.6, 10.7], "LDA": [8.66, 9.03, 10.1]}, "optical_permittivity_along_a_b_c": {"PBEsol on the r²SCAN+rVV10 structure": [3.15, 3.15, 3.16], "PBEsol": [3.17, 3.17, 3.17], "LDA": [3.11, 3.11, 3.12]}, "normal to the layers": {"static_permittivity's_numerical_range": {"r²SCAN+rVV10": [8.64, 8.73], "PBEsol": [9.12, 9.24], "LDA": [8.62, 8.71]}, "permittivity_between_fields_of_±1_MV_per_cm": {"r²SCAN+rVV10": 8.69, "PBEsol": 9.18, "LDA": 8.67}, "polarisation_gained_in_each_field_uC_per_cm2": {"r²SCAN+rVV10": [0.68, 0.68], "PBEsol": [0.72, 0.72], "LDA": [0.68, 0.68]}, "energy_stored_in_each_field_J_per_cm3": {"r²SCAN+rVV10": [0.34, 0.34], "PBEsol": [0.36, 0.36], "LDA": [0.34, 0.34]}}, "soft_mode_along_a_b_c_per_cm": {"r²SCAN+rVV10": [393, 393, 376], "PBEsol": [374, 374, 358], "LDA": [392, 392, 375]}, "its_share_of_the_ions'_permittivity": {"r²SCAN+rVV10": [0.15, 0.15, 0.46], "PBEsol": [0.15, 0.15, 0.49], "LDA": [0.13, 0.13, 0.37]}, "the_cell's_lowest_and_highest_optical_vibration_per_cm": {"PBEsol": [167, 950]}, "gap_eV": {"r²SCAN+rVV10": 5.67, "PBEsol": 4.61, "LDA": 4.96, "HSE06": 6.62, "dielectric-dependent hybrid": 8.06}, "dielectric-dependent_hybrid's_share_of_exact_exchange": 0.317, "space_group": {"r²SCAN+rVV10": "Pm, with a polar distortion", "PBEsol": "Pm, with a polar distortion", "LDA": "Pm, with a polar distortion"}, "a_b_c_A": {"r²SCAN+rVV10": [4.143, 4.143, 4.214], "PBEsol": [4.164, 4.164, 4.237], "LDA": [4.117, 4.117, 4.182]}, "angles_deg": {"r²SCAN+rVV10": [90.9, 89.1, 91.0], "PBEsol": [90.9, 89.1, 91.0], "LDA": [90.9, 89.1, 91.0]}, "volume_per_formula_unit_A3": {"r²SCAN+rVV10": 18.08, "PBEsol": 18.36, "LDA": 17.72}, "mean_polar_shift_of_Mg_along_a_b_c_A": {"r²SCAN+rVV10": [0.017, -0.017, 0.074], "PBEsol": [0.018, -0.018, 0.076], "LDA": [0.017, -0.017, 0.071]}, "polarisation_of_the_ions'_shifts_by_formal_charges_uC_per_cm2": {"r²SCAN+rVV10": 35.2, "PBEsol": 34.7, "LDA": 34.6}, "what_explains_them_in_r²SCAN+rVV10": {"by_element": {"Mg": {"mean_bond_A": 2.088, "shortest_bond_A": 2.023, "coordination": 5.9, "largest_shift_A": 0.13, "mean_PBEsol_born_charge_along_a_b_c_e": [1.97, 1.97, 1.98]}, "Be": {"mean_bond_A": 1.584, "shortest_bond_A": 1.575, "coordination": 3.0, "largest_shift_A": 0.88, "mean_PBEsol_born_charge_along_a_b_c_e": [1.84, 1.84, 1.73]}, "O": {"largest_shift_A": 0.26, "mean_PBEsol_born_charge_along_a_b_c_e": [-1.95, -1.95, -1.94]}}, "framework's_bonds": {"ideal": 72, "lost": 6, "new": 0}, "valence_edge": {"over_the_mean_potential_at_the_oxygen_cores_eV": 121.39, "elements'_shares": {"O": 0.98}}, "conduction_edge": {"over_the_mean_potential_at_the_oxygen_cores_eV": 127.06, "elements'_shares": {"O": 0.51, "Mg": 0.37, "Be": 0.12}}}, "changes": {"from": "rock-salt MgO, stress-free", "1000 over the mean static permittivity": {"r²SCAN+rVV10": 2.2, "PBEsol": 2.5, "LDA": 1.4, "methods_agree_on_the_sign": "yes"}, "the gap, in eV": {"r²SCAN+rVV10": -0.08, "PBEsol": -0.04, "LDA": -0.08, "HSE06": -0.04, "dielectric-dependent hybrid": -0.05, "methods_agree_on_the_sign": "yes"}}, "r²SCAN+rVV10_structure": {"cell_A": [[0.033, -0.033, 4.214], [4.18, -4.18, 0.066], [8.248, 4.068, 0.033]], "fractional_positions": {"Mg": "0.0072 0.5030 0.9974; 0.0072 0.0030 0.9974; 0.4994 0.1526 0.1619; 0.4994 0.6526 0.1619; 0.9989 0.8197 0.3333; 0.9989 0.3197 0.3333; 0.4994 0.9812 0.5048; 0.4994 0.4812 0.5048; 0.0072 0.1671 0.6693; 0.0072 0.6671 0.6693", "Be": "0.5791 0.4521 0.8333; 0.5791 0.9521 0.8333", "O": "0.4902 0.4784 0.9938; 0.9987 0.1559 0.1651; 0.4902 0.9784 0.9938; 0.4989 0.8192 0.3333; 0.9987 0.6559 0.1651; 0.4902 0.1389 0.6729; 0.9987 0.4877 0.5015; 0.9987 0.9877 0.5015; 0.4989 0.3192 0.3333; 0.9321 0.8442 0.8333; 0.9321 0.3442 0.8333; 0.4902 0.6389 0.6729"}}, "run_times": ["a search with the learned potential PET-MAD, 3 runs (8 to 24 atoms): 26 to 79 s each on 16 vCPUs (AMD EPYC).", "PBEsol relaxation in VASP, 10 runs (8 to 24 atoms): 9 to 107 s each on 16 vCPUs (AMD EPYC, Intel Xeon).", "PBEsol forces on displaced atoms in VASP, 3 runs (16 to 24 atoms): 86 to 1,053 s each on 16 vCPUs (AMD EPYC).", "r²SCAN+rVV10 relaxation in VASP, 3 runs (8 to 24 atoms): 57 to 499 s each on 16 vCPUs (AMD EPYC, Intel Xeon).", "PBEsol permittivity and Born charges by perturbation theory in VASP, 3 runs (16 to 24 atoms): 111 to 296 s each on 16 vCPUs (AMD EPYC, Intel Xeon).", "r²SCAN+rVV10 forces on displaced atoms in VASP, 3 runs (16 to 24 atoms): 363 to 459 s each on 16 vCPUs (AMD EPYC, Intel Xeon).", "r²SCAN+rVV10 relaxation under constant forces in VASP (24 atoms): 292 s on 16 vCPUs (AMD EPYC).", "PBEsol relaxation under constant forces in VASP (24 atoms): 114 s on 16 vCPUs (AMD EPYC).", "LDA relaxation in VASP, 3 runs (8 to 24 atoms): 5 to 86 s each on 16 vCPUs (AMD EPYC, Intel Xeon).", "LDA forces on displaced atoms in VASP, 2 runs (16 to 24 atoms): 42 to 480 s each on 16 vCPUs (AMD EPYC).", "LDA permittivity and Born charges by perturbation theory in VASP (24 atoms): 196 s on 16 vCPUs (AMD EPYC).", "LDA relaxation under constant forces in VASP (24 atoms): 107 s on 16 vCPUs (AMD EPYC).", "a search with the learned potential PET-MAD, 8 runs (24 atoms): 59 to 152 s each on 32 vCPUs (AMD EPYC, Intel Xeon).", "r²SCAN+rVV10 levels on a fine mesh in VASP (24 atoms): 280 s on 16 vCPUs (AMD EPYC).", "PBEsol levels on a fine mesh in VASP, 4 runs (8 to 24 atoms): 25 to 160 s each on 16 vCPUs (AMD EPYC, Intel Xeon).", "LDA levels on a fine mesh in VASP (24 atoms): 154 s on 16 vCPUs (AMD EPYC).", "HSE06 single point in VASP, 3 runs (8 to 24 atoms): 30 to 140 s each on 32 vCPUs (AMD EPYC).", "dielectric-dependent hybrid single point in VASP (24 atoms): 166 s on 32 vCPUs (AMD EPYC)."]}